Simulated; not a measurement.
{"formula": "C18H15NO6", "space_group": "P-1", "property": "band gap", "method": {"name": "HSE06, without phonons or spin–orbit coupling, but for the values that name the coupling", "program": "dft", "known_error": ""}, "notes": ["Coordinates of k are in the reciprocal axes of the conventional cell."], "values": {"band_gap_eV": 3.65, "gap_type": "direct", "valence_top_at": "zone-boundary point k = (0.5, 0, 0)", "conduction_bottom_at": "zone-boundary point k = (0.5, 0, 0)", "least_direct_gap_eV": 3.65, "band_gap_with_spin_orbit_eV": 3.65}, "structure": {"cell": {"a": 8.084, "b": 8.419, "c": 12.417, "alpha": 90.38, "beta": 77, "gamma": 62.9}, "sites": [["C", "2i", 0.022, 0.2775, 0.4601], ["C", "2i", 0.0655, 0.3427, 0.3607], ["C", "2i", 0.0914, 0.9287, 0.2377], ["C", "2i", 0.1065, 0.3112, 0.9056], ["C", "2i", 0.1161, 0.1459, 0.633], ["C", "2i", 0.1342, 0.7303, 0.9673], ["C", "2i", 0.1494, 0.2227, 0.528], ["C", "2i", 0.2364, 0.3521, 0.3278], ["C", "2i", 0.3009, 0.8654, 0.2003], ["C", "2i", 0.3196, 0.2342, 0.497], ["C", "2i", 0.3158, 0.2453, 0.8679], ["C", "2i", 0.3601, 0.2976, 0.3974], ["C", "2i", 0.3995, 0.9293, 0.0989], ["C", "2i", 0.416, 0.3085, 0.7684], ["C", "2i", 0.4261, 0.8908, 0.2715], ["C", "2i", 0.4419, 0.2692, 0.9417], ["C", "2i", 0.4602, 0.666, 0.1592], ["C", "2i", 0.4761, 0.0452, 0.8296], ["H", "2i", 0.0093, 0.0749, 0.2593], ["H", "2i", 0.0332, 0.6134, 0.6922], ["H", "2i", 0.0358, 0.8899, 0.1756], ["H", "2i", 0.1099, 0.7322, 0.5159], ["H", "2i", 0.1458, 0.8465, 0.9367], ["H", "2i", 0.1735, 0.6299, 0.8975], ["H", "2i", 0.2259, 0.6717, 0.0236], ["H", "2i", 0.2717, 0.4017, 0.2504], ["H", "2i", 0.322, 0.0243, 0.047], ["H", "2i", 0.3417, 0.4043, 0.7156], ["H", "2i", 0.3717, 0.9553, 0.357], ["H", "2i", 0.3824, 0.3339, 0.0275], ["H", "2i", 0.419, 0.1917, 0.5491], ["H", "2i", 0.4351, 0.55, 0.1544], ["H", "2i", 0.4453, 0.9325, 0.8264], ["O", "2i", 0.0152, 0.5561, 0.1212], ["O", "2i", 0.0564, 0.8474, 0.338], ["O", "2i", 0.0647, 0.2057, 0.976], ["O", "2i", 0.2354, 0.0825, 0.6862], ["O", "2i", 0.3713, 0.708, 0.5643], ["O", "2i", 0.3973, 0.6882, 0.734], ["N", "2i", 0.4569, 0.6986, 0.636]], "relaxed_in": "r²SCAN+rVV10", "starting_structure": "a measured one from the Crystallography Open Database"}, "ground_state": {"method": "r²SCAN+rVV10", "program": "dft", "energy_above_hull_meV_per_atom": 431, "band_gap_eV": 2.48, "magnetic_order": "none"}, "notes_on_the_results": {"notes": ["Spin–orbit coupling doesn't change the gap in r²SCAN on this structure, and so is taken not to change HSE06's.", "The remaining notes are on the crystal's structure and ground state.", "Its volume ends 5% smaller than in the measured structure from which it began. The calculation leaves out thermal and zero-point expansion."]}, "run_times": {"this_property": ["HSE06 single point with band energies (80 atoms, 12 k-points, bands at 7 k-points): 58 s on 32 vCPUs (Intel Xeon).", "r²SCAN single point, 2 runs (80 atoms): 18 s (18 k-points) and 47 s (75 k-points) on 16 vCPUs (Intel Xeon).", "r²SCAN single point with band energies, 3 runs (80 atoms, 18 k-points): from 26 s (bands at 30 k-points) to 2.0 min (bands at 96 k-points) on 16 vCPUs (Intel Xeon), summing to 3.6 min.", "r²SCAN+SOC single point with band energies (80 atoms, 18 k-points, with a search for the band edges over many further k-points): 85 s on 16 vCPUs (Intel Xeon).", "Together these used 2.1 vCPU-hours.", "Of these, the runs added for a study of the band edges with spin–orbit coupling (methods run: r²SCAN, r²SCAN+SOC) used 97 vCPU-minutes.", "A calculation may also rest on runs that weren't added for it."]}}